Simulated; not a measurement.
{"formula": "BaCoP2O7", "space_group": "P2_1/c", "property": "refractive index and optical absorption", "method": {"name": "r²SCAN+U by independent particles, moved to HSE06's gap, without excitons, local fields, phonons or spin–orbit coupling", "program": "dft", "known_error": "We have no test on magnets, and in our tests on 54 other crystals with direct gaps over 1.2 eV, it missed the refractive index measured below the gap by 3% on average."}, "notes": ["In a magnet one shift for all transitions is crude, and those within an ion's own shell, which colour many such crystals, are missing.", "The onsets share the error of HSE06's gap. In our tests on 44 magnetic insulators of 3d metals, HSE06 missed the measured gap, mostly an edge of absorption, by 0.7 eV on average, and was usually too wide.", "Coordinates of k are in the reciprocal axes of the conventional cell.", "The remaining notes are on the crystal's structure and ground state.", "In our tests on oxides, the gap in r²SCAN with a U missed measured ones by 0.5 eV on average, and was about as often too wide as too narrow.", "r²SCAN+U can choose the wrong magnetic order, or give one to a crystal that really has none."], "caution": "The crystal's structure or ground state is in some doubt; see the notes after the results.", "values": {"refractive_index_at_long_wavelengths": 1.66, "electronic_permittivity": 2.77, "refractive_index_at_589_nm": 1.68, "refractive_index_at_589_nm_by_polarisation": {"at 11° from c": 1.67, "along b": 1.68, "at 12° from a": 1.69}, "birefringence_at_long_wavelengths": 0.014, "birefringence_at_589_nm": 0.014, "abbe_number": 66, "onset_of_direct_absorption_at_1_per_μm_eV": 4.95, "onset_above_band_gap_eV": 0.07, "onset_of_direct_absorption_at_10_per_μm_eV": 6.74, "direct_absorption_at_589_nm_per_μm": 0, "efficiency_of_an_ideal_solar_cell_0.5_μm_thick_by_direct_absorption_percent": 0.0}, "structure": {"cell": {"a": 5.516, "b": 8.435, "c": 13.921, "beta": 112.55}, "sites": [["Ba", "4e", 0.062, 0.1407, 0.2832], ["Co", "4e", 0.4235, 0.1564, 0.6095], ["P", "4e", 0.2015, 0.6902, 0.0162], ["P", "4e", 0.4164, 0.5475, 0.6602], ["O", "4e", 0.073, 0.1649, 0.4849], ["O", "4e", 0.2197, 0.6728, 0.9102], ["O", "4e", 0.2753, 0.6267, 0.5471], ["O", "4e", 0.293, 0.0779, 0.8048], ["O", "4e", 0.3026, 0.6254, 0.7333], ["O", "4e", 0.3413, 0.1265, 0.1473], ["O", "4e", 0.4052, 0.5896, 0.1005]], "relaxed_in": "r²SCAN+U (U = 2.3 eV on Co)", "starting_structure": "a guess, made by putting other elements into a known structure and scaling its cell"}, "ground_state": {"method": "r²SCAN+U", "program": "dft", "energy_above_hull_meV_per_atom": 7, "magnetic_order": "antiferromagnetic", "kind_of_order_is_decided_in_this_method": false}, "notes_on_the_results": {"notes": ["Every transition is moved up by 1.15 eV, which makes the least direct gap 4.88 eV, as in HSE06. That is also its band gap.", "The transition across r²SCAN+U's least direct gap, at the zone-boundary point k = (0, 0.5, 0), is weak: its Kane energy 2|p|²/m is 0.01 eV, as a mean over polarisations. That is summed over the 2 transitions within about 0.03 eV of the lowest. No transition at that point up to 3.0 eV higher has a mean Kane energy of 1 eV.", "Some polarisation reaches 1 per μm at 4.91 eV, and each has done so by 5.36 eV. But they don't all reach it at once until 5.77 eV.", "Up to 12 eV, the mean ε₂, smoothed by 0.1 eV, has a peak of 0.49 at 6.9 eV.", "The remaining notes are on the crystal's structure and ground state.", "The crystal lies 7 meV per atom above another structure of this formula, a measured one (COD 1001375) in space group P-1.", "The magnetic order is undecided, since the lowest states are too close to rank with confidence."]}, "run_times": {"this_property": ["HSE06 single point with band energies (44 atoms, 18 k-points, bands at 6 k-points, spin-polarised): 3.1 min on 32 vCPUs (Intel Xeon).", "r²SCAN+U single point with independent-particle optics (44 atoms, 60 k-points, 30-point k-mesh for the optics, 327 bands, k·p interpolation between the k-points, spin-polarised): 6.4 min on 16 vCPUs (Intel Xeon).", "r²SCAN+U single point with independent-particle optics (44 atoms, 60 k-points, 1 k-point for the optics, 115 empty bands, spin-polarised): 9.5 min on 16 vCPUs (Intel Xeon).", "Together these used 5.9 vCPU-hours."]}}